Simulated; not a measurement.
{"formula": "AgCuHgSiSe4", "space_group": "I-4", "property": "point defect", "of": {"defect": "Mg on Cu's site"}, "method": {"name": "r²SCAN supercell at one k-point, searched from several starting structures in PBEsol, corrected for its size, and set against HSE06's band edges", "program": "VASP 6.6.1, with our DFT code for the band edges and the permittivity, and pydefect 0.10.1 for the correction", "known_error": "Twenty donors' levels were 0.15 eV from measured ones on average, but the seven deeper than 0.1 eV were 0.4 off and the worst 1.4; formation energies were 0.5 eV off for Schottky and Frenkel pairs, nearly all in halides, and a like calculation of neutral oxygen vacancies was 0.8 eV off."}, "notes": ["Charges from +1 to −1 were calculated, in a supercell of 48 atoms whose images lie 10.8 Å apart. There, at one mean-value k-point, away from Γ, VASP relaxed eight defect structures with PBEsol, and then, with r²SCAN, the best at each charge that the defect held. A relaxation stops, often at its first step in the second functional, once it is predicted to gain under 4 meV more in the first or 8 meV in the second, and that gain is counted. One that runs out of steps may have up to 50 meV left. The size correction (after Kumagai and Oba) uses a static permittivity of 11.9 to 18.4 by axis, from our DFT code's perturbation theory with r²SCAN. That functional gives this crystal a direct gap of only 0.17 eV, so the permittivity is a rough one, from a coarse k-mesh that avoids the points of high symmetry.", "The remaining notes are on the crystal's structure and ground state.", "r²SCAN puts Cu's and Ag's filled d levels too high, so such a compound's gap is typically 0.6 to 1.1 eV too narrow, and can close."], "caution": "Some of these results are doubtful; see the notes after them.", "structure": {"cell": {"a": 5.864, "c": 11.209}, "sites": [["Ag", "2a", 0, 0, 0], ["Cu", "2b", 0, 0, 0.5], ["Hg", "2c", 0, 0.5, 0.25], ["Si", "2d", 0, 0.5, 0.75], ["Se", "8g", 0.2034, 0.2641, 0.6251]], "relaxed_in": "r²SCAN", "starting_structure": "a calculated one from the Open Quantum Materials Database"}, "values": {"host_band_gap_eV": 0.85, "stable_charges": [1, 0], "further_charges_may_be_stable": true, "transition_levels": [{"charges": "+1/0", "above_valence_band_eV": 0.84, "below_conduction_band_eV": 0.01, "kind": "shallow donor"}], "formation_energy_with_fermi_level_at_valence_band_top_eV": {"+1": -0.28, "0": 0.56}, "formation_energy_with_fermi_level_in_mid_gap_eV": 0.15, "growth_for_these_energies": {"favours_the_defect": "most", "chemical_potentials_from_elements_at_0_K_eV": {"Mg": -2.48, "Cu": -0.09}, "in_equilibrium_with": ["the phases into which the crystal would decompose, in its place", "elemental Hg", "solid SiSe₂ from the Materials Project", "solid Ag₈SiSe₆ from Alexandria", "solid Hg₂SiSe₄ (structure by analogy)", "solid Mg₂SiSe₄ from the Materials Project"]}}, "ground_state": {"method": "r²SCAN", "program": "our DFT code", "energy_above_hull_meV_per_atom": 8, "magnetic_order": "none"}, "notes_on_the_results": {"notes": ["Aligned by the mean electrostatic potential, HSE06's valence-band top lies 0.51 eV below r²SCAN's, and its conduction-band bottom 0.17 eV above r²SCAN's, whose gap is 0.17 eV with the supercell's settings. These values leave out spin–orbit coupling, which narrows the ground state's gap by 0.04 eV. Unless it is said below, a deep level stays put while those edges move, so its depth changes by that edge's shift.", "The level (+1/0) is shallow: no deeper state of its electron was found by a search that began in PBEsol, and a hydrogen-like model with a calculated band mass of 0.095 free-electron masses binds it by under 0.01 eV.", "At a charge of +1, it has 4 Se at 2.54 Å, where Cu had 4 Se at 2.41 Å.", "These energies put the crystal 8 meV per atom above its competing phases of other formulas, which is within the functional's error, so it is taken as level with them, which narrows the chemical potentials' range or fixes them.", "At a charge of −1 the extra electrons spread widely from each of the search's usual starting structures that settled in PBEsol, whose conduction band lies too low. So four distorted starting structures were relaxed again at a k-point where that band lies 0.61 eV higher. None gave a settled structure with those electrons localised in the gap. A DX centre isn't ruled out.", "With the Fermi level less than 0.28 eV above the valence-band top its energy is below zero, so it would form until it had pushed the Fermi level back.", "With so narrow a gap in r²SCAN the bands are far from parabolic, so the band mass is rough, and so is a shallow level's depth. Only the nearest neighbours are listed, so longer bonds may be left out."]}, "run_times": {"this_property": ["Our DFT code, r²SCAN single point (8 atoms, 4×4×4 k-mesh): 10 s on 4 vCPUs (AMD EPYC).", "Our DFT code, HSE06 single point with band energies, 2 runs (8 atoms, 75 k-points): 58 s (bands at 2 k-points) and 87 s (bands at 3 k-points) on 16 vCPUs (AMD EPYC).", "Our DFT code, HSE06 single point (8 atoms, 75 k-points): 43 s on 16 vCPUs (AMD EPYC).", "Our DFT code, r²SCAN single point with band energies (8 atoms, 5×5×5 k-mesh, bands at 4 k-points): 13 s on 4 vCPUs (AMD EPYC).", "Our DFT code, r²SCAN DFPT permittivity and Born charges with their ground state (8 atoms, 4×4×4 k-mesh): 3.9 min on 16 vCPUs (AMD EPYC).", "Our DFT code, r²SCAN DFPT Γ-point phonons with their ground state (8 atoms, 4×4×4 k-mesh): 9.1 min on 16 vCPUs (AMD EPYC).", "pydefect, finite-size charge corrections, 7 runs: 2 to 3 s each on 4 vCPUs, summing to 19 s.", "Its runs, timed or not, include those on the perfect crystal, and any on an element, but not those behind its hull of competing phases."]}}